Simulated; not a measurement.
{"material": "amorphous Ge₂₂Te₅₈Se₂₀", "family": "selector and phase-change alloys", "design": {"base": "Te", "second": "Se", "second_percent": 20, "third": "Ge", "third_percent": 22, "fourth": null, "fourth_percent": 0}, "nominal_atomic_percent": {"Ge": 22.0, "Se": 20.0, "Te": 58.0}, "method": "One cell of this glass, which learned potentials quenched from the melt and DFT then relaxed. One cell's values scatter about the glass's. The melts were cooled under a load, which was chosen to bring six trial glasses near their measured densities. So fast a quench leaves more disorder than a real glass has, and the composition may really crystallise or unmix. VASP then calculated the cells in r²SCAN+rVV10 at one k-point, without spin. A cell counts as relaxed if no force is over 0.15 eV/Å. A learned potential proposes how the ions follow a strain or a field, and directions in which it slides are pinned. That can leave one cell's modulus a fifth too high. The moduli are Voigt's averages, an upper bound. Neighbours are counted within 0.4 Å of the sum of their covalent radii but not across four-membered rings, and their means are over the atoms. The mean bond length averages each kind of bond's median. The formation energy is from the elements' crystals and molecules, whose runs had their own cutoff and k-meshes, with no correction. The electrons' responses are plain r²SCAN's. The spectrum is of independent electrons on a finer mesh, with the empty bands raised by HSE06's shift. Tauc's line is fitted where α is 100,000 to 400,000 per cm. The index is at 1550 nm, from that spectrum alone. The index leaves out the defects' absorption, below the Tauc gap or under 0.25 eV in r²SCAN. A nearly gapless cell's index can be a fifth from the others'.", "check_against_measurements": {"summary": "Against measurements on chalcogenide films and glasses, this method's mean error, and its root-mean-square error in a change, were: density 3% low and 4% (32 cases, and 1 with no value); Young's modulus 14% low and 20% (32 cases); index 7% high and 11% (18 cases); dielectric constant κ 4% high and 24% (8 cases, and 2 with no value); Tauc gap 22% low and 29% (27 cases). Over amorphous materials of all sorts, they were 1% high and 2% for 50 bond lengths, and 1% high and 13% for 53 coordination numbers. Between like materials the Tauc gap did no better than predicting no change. There were too few cases to judge dielectric constant κ. No formation energy or thermal conductivity was compared.", "properties": {"density": {"bar": "met", "least_change_taken_as_resolved": "10%"}, "Young's modulus": {"bar": "missed, with an error in a change of 20%, against a bar of 13% and 44% for predicting no change", "least_change_taken_as_resolved": "22%"}, "refractive index": {"bar": "missed, with an error in a change of 11%, against a bar of 3.5% and 22% for predicting no change", "least_change_taken_as_resolved": "13%"}, "mean bond length": {"bar": "missed, with an error in a change of 2.7% among films, against a bar of 2% and 22% for predicting no change", "least_change_taken_as_resolved": "4%"}, "mean coordination number": {"bar": "missed, with an error in a change of 13% (15% among films), against a bar of 10% and 69% for predicting no change", "least_change_taken_as_resolved": "17%"}}, "failed": {"Tauc gap, between like materials": "an error in a change of 29%, against a bar of 9% and 24% for predicting no change"}}, "atoms_in_the_cell": {"Ge": 22, "Se": 20, "Te": 58}, "density_g_per_cm3": 5.149, "youngs_modulus_gpa": 19.155, "mean_coordination": 2.44, "mean_bond_length_angstrom": 2.599, "formation_energy_ev_per_atom": -0.005, "static_dielectric_constant": 20.804, "refractive_index": 3.821, "tauc_gap_ev": 0.731, "bulk_modulus_gpa": 16.24, "shear_modulus_gpa": 7.348, "electronic_dielectric_constant": 13.51, "hse06_gap_between_levels_at_gamma_ev": 0.839, "failures": [], "structure_from_the_learned_potential": {"cubic_cell_side_angstrom": 14.962, "positions_angstrom": {"Ge": [[6.631, 0.559, 5.438], [7.518, 8.79, 4.402], [12.39, 10.598, 2.912], [12.887, 13.104, 5.486], [5.115, 7.95, 12.7], [0.77, 4.889, 2.961], [13.436, 2.356, 7.601], [9.097, 9.546, 1.113], [11.467, 4.441, 5.394], [7.869, 3.488, 4.67], [0.985, 6.921, 13.391], [11.646, 12.105, 11.884], [2.522, 7.608, 0.289], [5.896, 12.244, 3.911], [4.766, 3.007, 9.725], [9.601, 6.379, 2.83], [2.502, 1.731, 1.902], [13.966, 8.355, 0.696], [14.605, 5.87, 7.171], [13.204, 14.06, 2.67], [3.033, 10.067, 5.776], [3.278, 5.946, 11.036]], "Se": [[0.203, 3.833, 8.25], [1.175, 5.137, 11.839], [14.226, 6.144, 14.835], [4.713, 5.589, 12.918], [11.352, 4.783, 3.056], [14.758, 14.208, 4.464], [9.34, 4.175, 6.432], [4.79, 14.124, 4.891], [3.893, 5.087, 8.941], [12.351, 6.323, 6.54], [11.214, 13.894, 4.001], [12.813, 8.267, 2.747], [14.865, 7.549, 8.809], [1.117, 9.278, 1.229], [12.969, 10.751, 5.213], [6.984, 9.019, 2.104], [10.108, 11.185, 2.535], [13.634, 12.033, 1.444], [9.739, 7.916, 4.648], [12.874, 2.546, 5.301]], "Te": [[2.437, 14.381, 13.811], [3.148, 5.546, 1.76], [9.246, 14.88, 12.639], [0.943, 11.161, 8.989], [13.561, 13.938, 11.325], [1.689, 1.25, 10.326], [12.239, 10.223, 9.57], [4.451, 9.25, 14.793], [7.378, 2.98, 9.438], [6.213, 12.561, 12.547], [1.96, 14.143, 1.597], [2.788, 12.017, 10.932], [13.304, 6.232, 10.511], [5.608, 7.121, 5.168], [5.09, 2.062, 2.092], [7.999, 5.453, 10.464], [0.046, 9.127, 12.182], [8.106, 14.52, 7.357], [11.51, 4.175, 14.669], [11.055, 7.889, 10.584], [8.309, 9.671, 9.772], [12.602, 1.295, 1.404], [7.396, 3.932, 13.877], [6.103, 1.471, 14.577], [3.714, 2.323, 12.017], [5.125, 13.321, 0.082], [7.586, 7.353, 8.394], [9.579, 13.129, 10.494], [11.257, 2.17, 9.001], [10.07, 7.248, 0.415], [7.369, 12.987, 1.905], [5.444, 14.547, 10.613], [12.733, 9.617, 13.722], [4.642, 8.639, 7.274], [6.191, 12.923, 8.502], [7.26, 5.254, 2.851], [7.658, 8.256, 12.46], [1.606, 6.243, 5.401], [14.877, 0.179, 7.83], [1.318, 11.733, 13.225], [11.058, 4.493, 12.005], [3.593, 1.206, 8.217], [12.607, 1.659, 11.365], [8.76, 10.801, 13.784], [8.341, 1.174, 3.553], [0.758, 8.883, 5.183], [1.241, 3.144, 0.098], [5.58, 2.932, 5.834], [2.342, 12.326, 6.949], [12.639, 13.518, 8.04], [1.764, 2.661, 4.186], [3.835, 10.736, 3.384], [9.38, 2.462, 0.179], [10.305, 13.25, 14.566], [10.168, 10.755, 7.738], [3.354, 8.526, 10.819], [7.54, 11.088, 5.644], [14.411, 1.111, 14.305]]}}, "structure_relaxed_by_dft": {"cubic_cell_side_angstrom": 15.054, "positions_angstrom": {"Ge": [[6.724, 0.463, 5.447], [7.481, 8.759, 4.439], [12.138, 10.675, 2.829], [12.977, 13.05, 5.595], [5.199, 7.829, 12.753], [0.621, 4.684, 2.572], [13.588, 2.421, 7.675], [8.838, 9.48, 1.054], [11.496, 4.535, 5.542], [7.943, 3.453, 4.771], [1.006, 6.932, 13.434], [11.974, 12.468, 12.121], [2.535, 7.636, 0.225], [5.801, 12.254, 3.785], [4.829, 2.899, 9.876], [9.637, 6.428, 2.927], [2.528, 1.737, 1.946], [14.051, 8.404, 0.693], [14.648, 5.975, 7.239], [13.18, 14.17, 2.817], [2.946, 10.145, 5.798], [3.275, 5.855, 11.075]], "Se": [[0.289, 3.908, 8.219], [1.139, 5.109, 11.889], [14.361, 6.168, 14.96], [4.697, 5.488, 12.973], [11.41, 4.858, 3.195], [14.931, 13.753, 4.373], [9.377, 4.161, 6.55], [4.846, 14.166, 4.887], [3.952, 4.935, 9.006], [12.334, 6.37, 6.776], [11.293, 14.112, 4.284], [12.866, 8.392, 2.728], [14.955, 7.599, 8.93], [1.123, 9.32, 1.172], [12.649, 10.729, 5.185], [6.812, 8.869, 2.174], [9.85, 11.232, 2.352], [13.28, 12.247, 1.325], [9.751, 7.995, 4.718], [12.906, 2.645, 5.415]], "Te": [[2.306, 14.476, 13.812], [3.093, 5.62, 1.769], [9.88, 0.534, 12.651], [1.189, 11.282, 9.239], [13.872, 14.351, 11.352], [1.701, 1.076, 10.235], [12.149, 10.243, 9.473], [4.479, 9.268, 14.765], [7.452, 2.829, 9.805], [7.292, 13.764, 12.964], [2.164, 14.205, 1.53], [3.026, 11.913, 11.248], [13.399, 6.302, 10.628], [5.561, 7.103, 5.202], [5.056, 2.256, 2.215], [8.184, 5.402, 10.486], [0.037, 9.155, 12.236], [8.321, 14.542, 7.271], [11.671, 4.291, 14.951], [11.113, 7.937, 10.59], [8.043, 9.617, 9.099], [12.797, 1.488, 1.832], [7.553, 4.164, 14.153], [6.085, 1.852, 14.728], [3.655, 2.147, 12.097], [5.124, 13.673, 14.915], [7.422, 7.052, 8.3], [10.011, 13.606, 10.642], [11.425, 2.308, 9.081], [10.096, 7.278, 0.493], [7.24, 13.061, 1.764], [5.732, 14.628, 10.698], [12.812, 9.604, 13.797], [4.484, 8.627, 7.248], [6.551, 12.956, 8.61], [7.315, 5.223, 2.95], [7.798, 7.951, 12.576], [1.324, 6.37, 5.291], [0.022, 0.271, 7.591], [1.179, 11.772, 13.276], [11.141, 4.679, 12.276], [3.847, 0.926, 8.4], [12.715, 1.885, 11.549], [8.136, 10.446, 13.766], [8.39, 1.185, 3.561], [0.637, 9.042, 5.174], [1.168, 3.035, 0.08], [5.68, 2.821, 5.957], [2.46, 12.404, 7.094], [13.033, 13.575, 8.177], [1.624, 2.634, 4.165], [3.618, 10.88, 3.371], [9.516, 2.585, 0.313], [11.234, 13.893, 14.407], [10.151, 10.374, 7.483], [3.365, 8.44, 10.897], [7.343, 11.111, 5.564], [14.26, 1.011, 14.594]]}}, "run_times": ["melt and quench on a learned NEP in LAMMPS, and an anneal on PET-MAD-S 1.6, 6 runs (100 atoms): 1,166 to 2,184 s each on 4 vCPUs (AMD EPYC).", "r²SCAN+rVV10 relaxation in VASP, 6 runs (100 atoms): 764 to 2,760 s each on 16 vCPUs (AMD EPYC, Intel Xeon).", "r²SCAN response to a field in VASP, 3 runs (100 atoms): 3,132 to 6,913 s each on 16 vCPUs (AMD EPYC).", "r²SCAN+rVV10 force constants in VASP, 3 runs (100 atoms): 625 to 733 s each on 16 vCPUs (AMD EPYC).", "r²SCAN+rVV10 elastic constants in VASP, 6 runs (100 atoms): 812 to 1,309 s each on 16 vCPUs (AMD EPYC, Intel Xeon).", "HSE06 levels in VASP, 4 runs (100 atoms): 236 to 305 s each on 16 vCPUs (AMD EPYC).", "r²SCAN optical spectrum in VASP, 4 runs (100 atoms): 432 to 679 s each on 16 vCPUs (AMD EPYC, Intel Xeon).", "r²SCAN response to a field in VASP, with no result: 117 s on 16 vCPUs (AMD EPYC)."]}